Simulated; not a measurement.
{"formula": "Cm3PS2", "space_group": "Immm", "property": "relaxed structure and formation energy", "method": {"name": "r²SCAN", "program": "dft", "known_error": "On compounds of Pa to Cm in our tests, with or without rVV10, it missed over 50 measured formation enthalpies by 0.07 to 0.08 eV per atom and 147 volumes by 2.2% on average."}, "notes": ["DFT took every step of the relaxation. No distortion of lower symmetry was looked for, except any that an order of spins or orbitals brings, so the crystal may be unstable against one.", "The values with spin–orbit coupling rest on a further run, with no atom moved and the spins started along c. All the others leave it out. With Pa to Cm we haven't tested the coupling's effect on the formation energy against measurement, and it can differ much between functionals and between programs.", "The hull is built from a list of measured and predicted phases of these elements, in the same method. Most of those were relaxed by a learned potential and then loosely by DFT, which in a few left the potential's cell as it was.", "In our tests the cohesive energies of Th to Cm missed by up to 1 eV per atom.", "The density takes Cm's mass number as 247.", "The states at the Fermi level are averaged over about 0.1 eV.", "A label such as Cm1 counts that element's sites, in the structure's order.", "Nearly all the compounds of Cm from which the hull is built are copies of like elements' compounds, so a missing competing phase is likelier than usual.", "Curium has no stable isotope, so this crystal is radioactive.", "r²SCAN can choose the wrong magnetic order in a metal."], "caution": "Some of these results are doubtful; see the notes after them.", "structure": {"cell": {"a": 4.032, "b": 5.68, "c": 12.041}, "sites": [["Cm", "2a", 0, 0, 0], ["Cm", "4i", 0, 0, 0.3373], ["P", "2d", 0.5, 0, 0.5], ["S", "4j", 0.5, 0, 0.167]], "relaxed_in": "r²SCAN", "before_relaxation": {"source": "a guess, made by putting other elements into another crystal's structure, with its cell estimated from like compounds, by learned potentials and a fit to DFT's volumes", "space_group": "Immm", "cell": {"a": 4.014, "b": 5.673, "c": 12.132}, "sites": [["Cm", "2a", 0, 0, 0], ["Cm", "4i", 0, 0, 0.3382], ["P", "2d", 0.5, 0, 0.5], ["S", "4j", 0.5, 0, 0.1673]]}}, "values": {"formation_energy_eV_per_atom": -2.038, "energy_above_hull_meV_per_atom": 0, "cohesive_energy_eV_per_atom": 5.48, "band_gap_eV": 0.0, "states_at_fermi_level_per_eV_per_atom": 0.43, "unenhanced_sommerfeld_coefficient_mJ_per_K2_per_mol_of_atoms": 1.02, "density_g_per_cm3": 10.07, "volume_Å3_per_atom": 22.98, "magnetic_order": "antiferromagnetic", "kind_of_order_is_decided_in_this_method": true, "net_moment_μB_per_formula_unit": 0.0, "formation_energy_with_spin_orbit_eV_per_atom": -2.016, "band_gap_with_spin_orbit_eV": 0.0, "states_at_fermi_level_with_spin_orbit_per_eV_per_atom": 0.44, "dimensions_of_bonding": 3, "is_polar": false, "nearest_neighbours_Å": {"Cm–P": 2.81, "Cm–S": 2.84}, "neighbours": {"Cm1": "2 P at 2.84 Å and 4 S at 2.85 Å [CmP₂S₄ octahedron]", "Cm2": "2 P at 2.81 Å and 4 S (2 at 2.84 and 2 at 2.88 Å) [CmP₂S₄ octahedron]", "P": "6 Cm (4 at 2.81 and 2 at 2.84 Å)", "S": "6 Cm (2 at 2.84, 2 at 2.85 and 2 at 2.88 Å)"}, "shortest_distances_of_other_pairs_Å": {"Cm–Cm": 3.92}, "lowest_mixture_of_other_formulas": [{"formula": "Cm4PS3", "space_group": "I4/mmm", "share_of_atoms": 0.667, "formation_energy_eV_per_atom": -2.066, "structure_is_by_analogy": true}, {"formula": "Cm2PS", "space_group": "I4_1/amd", "share_of_atoms": 0.333, "formation_energy_eV_per_atom": -1.969, "structure_is_by_analogy": true}], "energy_above_that_mixture_meV_per_atom": -4}, "notes_on_the_results": {"notes": ["Through its 2 P and 4 S, each Cm shares edges with 12 Cm, and corners with 6 Cm (Cm–P/S–Cm 178 to 180°).", "The formation energy is relative to antiferromagnetic distorted double hcp Cm, black P (measured enthalpies usually start from red P or else from white P, which lies higher) and orthorhombic S₈.", "Another structure of this formula, one built by analogy with a form of Gd₃PS₂, in space group P-3m1, lies 14 meV per atom above the crystal.", "The relaxed crystal is itself among the listed phases, one built by analogy with a form of Sm₃PS₂.", "In its magnetic order, a distortion strains the crystal by up to 0.4%, which is averaged out in the structure that is given."]}, "run_times": {"relaxation_and_ground_state": ["r²SCAN single point, 8 runs (6 atoms, spin-polarised): from 31 s (64 k-points) to 2.1 min (576 k-points) on 4 vCPUs (Intel Xeon), summing to 10 min.", "r²SCAN single point, 10 runs (12 atoms, spin-polarised): from 17 s to 57 s (both of those: 216 k-points, light settings) on 16 vCPUs, summing to 5.7 min.", "r²SCAN relaxation, 2 runs (spin-polarised): 51 s (6 atoms, 243 k-points, 5 steps) and 68 s (12 atoms, 135 k-points, 4 steps) on 16 vCPUs (Intel Xeon).", "r²SCAN single point with band energies (12 atoms, 288 k-points, bands at 272 k-points, spin-polarised): 2.1 min on 16 vCPUs (Intel Xeon).", "r²SCAN single point with density of states (12 atoms, 80 k-points, 640-point k-mesh for the density of states, spin-polarised): 57 s on 16 vCPUs (Intel Xeon).", "r²SCAN+SOC single point with density of states (12 atoms, 80 k-points, 640-point k-mesh for the density of states): 14 min on 16 vCPUs (Intel Xeon).", "Together these used 7.4 vCPU-hours."]}}